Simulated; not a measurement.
{"formula": "Sr2FeInO5", "space_group": "Cmc2_1", "property": "Bader charges", "method": {"name": "r²SCAN+U (U = 2.5 eV on Fe), with Bader's analysis of the density", "program": "our DFT code", "known_error": "In our tests on over 100 crystals, our DFT code's and VASP's mean charges of an element differed by 0.01 e in the median, and by about 0.3 e at most, in perchlorates, where our DFT code's match a calculation with all the electrons."}, "notes": ["Sites are numbered by element in the order of the structure's list, and are given only where an element's atoms differ by 0.05 e or more.", "A Bader charge is not an oxidation state: in a salt it's usually smaller, and in an alloy it also counts how the atoms share the space.", "Our own script averages the atoms' charges, and gives any maximum of the density on a bond between two like atoms of a non-metal or metalloid to those atoms.", "The remaining notes are on the crystal's structure and ground state.", "In our tests on oxides, the gap in r²SCAN with a U missed measured ones by 0.5 eV on average, and was about as often too wide as too narrow.", "r²SCAN+U can choose the wrong magnetic order, or give one to a crystal that really has none."], "caution": "The crystal's structure or ground state is in some doubt; see the notes after the results.", "structure": {"cell": {"a": 3.328, "b": 14.189, "c": 10.471}, "sites": [["Sr", "4a", 0, 0.1179, 0], ["Sr", "4a", 0, 0.1328, 0.4223], ["Fe", "4a", 0, 0.4925, 0.2351], ["In", "4a", 0, 0.2168, 0.703], ["O", "4a", 0, 0.0544, 0.6729], ["O", "4a", 0, 0.286, 0.0661], ["O", "4a", 0, 0.2976, 0.3367], ["O", "4a", 0, 0.3752, 0.6983], ["O", "4a", 0, 0.4998, 0.9128]], "relaxed_in": "r²SCAN+U (U = 2.5 eV on Fe)", "starting_structure": "a calculated one from the Alexandria database"}, "values": {"mean_charges_e": {"Sr": 1.59, "Fe": 1.76, "In": 1.87, "O": -1.36}, "charges_of_unlike_sites_e": {"O1": -1.32, "O2": -1.37, "O3": -1.37, "O4": -1.38, "O5": -1.37}, "mean_basin_volumes_Å3": {"Sr": 15.7, "Fe": 9.2, "In": 12.1, "O": 14.2}}, "ground_state": {"method": "r²SCAN+U", "program": "our DFT code", "energy_above_hull_meV_per_atom": 42, "magnetic_order": "antiferromagnetic"}, "notes_on_the_results": {"notes": ["The remaining notes are on the crystal's structure and ground state.", "The crystal's relaxation moved far from the starting structure."]}, "run_times": {"this_property": ["Our DFT code, r²SCAN+U single point with Bader charges (36 atoms, 90 k-points, spin-polarised): 77 s on 16 vCPUs (AMD EPYC)."]}}